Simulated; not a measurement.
{"material": "amorphous SiO₂/largely crystalline HfO₂ with an oxide layer of 75% Mg and 25% W", "family": "dipole layers between amorphous silica and largely crystalline hafnia", "design": {"dopant": "Mg", "codopant": "W", "share": 25}, "added_cations_1e14_per_cm2": {"Mg": 5.44, "W": 1.81}, "method": "Learned potentials made this structure. NEP89 quenched the two films, and PET-MAD relaxed them, and then, with every mass set to 25 u, melted the middle of the stack at 5000 K, held it at 3200 K for 4.5 ps, cooled it to 1400 K in 9 ps and then to 100 K, and relaxed it. r²SCAN at 500 eV (PAW, Γ point, dipole correction) then relaxed it for up to 12 steps, towards 0.12 eV/Å. Atoms tagged 0 stayed where the potentials put them, and those tagged 2 moved as one body. The undoped stacks' and crystalline oxides' values were calculated beforehand in the DFT code, with the same PAW files. A threshold shift is the vacuum step of a blank, which is the same stack with a layer of HfO₂, less this stack's.", "check_against_measurements": "This method missed its check: for six elements, differences between mean shifts were 0.32 V off, where 0.25 was allowed and predicting no change gives 0.44. That supports a large change's direction, and not its size. The other quantities are unchecked. No measured shift was compared for W.", "limits": "There is no silicon channel, gate metal or fixed charge, and the layer was put at the interface by hand. The potentials have no explicit long-range electrostatics. PET-MAD's energies favour large dipoles more than r²SCAN's do, so it probably exaggerates differences between layers. The slab's free faces can set its gap. The melt's height is fixed by an assumed volume for each oxide, which the added thickness mostly repeats.", "note": "This is one small glass. Its step scatters from glass to glass by 0.6 to 1.2 V, depending on the layer, so only the mean of many is a prediction. A state's shares are as the DFT code divides it among the atoms, and another division would give other shares.", "zero_of_the_shifts": "The blank only adds HfO₂ to HfO₂, which should shift nothing, yet its vacuum step lies 0.26 ± 0.05 V from that of the stack with no layer, for an unknown cause. So the zero of these shifts is unsure by about that much, and those from the blank were mostly more negative than the measured ones. This layer's mean shift is negative from the blank and positive from the stack with no layer, so the calculation doesn't show which way it moves a threshold.", "threshold_shift_of_all_cells_V": {"mean": -0.252, "standard_error": 0.067, "cells": 127, "mean_from_the_stack_with_no_layer": 0.016}, "r2SCAN": {"vacuum_step_hafnia_less_silica_eV": -0.701, "slab_gap_eV": 2.911, "highest_filled_state_shares": {"O": 0.95, "Si": 0.0, "Hf": 0.01, "W": 0.01, "Mg": 0.03}, "lowest_empty_state_shares": {"O": 0.38, "Si": 0.0, "Hf": 0.08, "W": 0.54, "Mg": 0.0}, "threshold_shift_V": -0.994, "largest_force_left_eV_per_angstrom": 0.238, "dopants": {"Mg": {"effective_coordination_number": 3.95, "oxygen_bond_angstrom": 1.995, "share_of_its_oxygens_on_Si": 0.59, "share_of_its_oxygens_on_Hf": 0.47}, "W": {"effective_coordination_number": 4.61, "oxygen_bond_angstrom": 1.829, "share_of_its_oxygens_on_Si": 0.0, "share_of_its_oxygens_on_Hf": 0.9}}, "Si_O_Si_bridges": 42, "oxygens_on_one_Si": 12, "O_O_bonds": 0}, "structure_from_the_learned_potentials": {"cell_angstrom": [10.5, 10.5, 29.0], "elements": "O O O O O Si Si O O O O O O O Si O O Si O O O Si Si Si Si O O Si O O O Si O Si O O O O O O O Si O O O Si O Si O O Si Si O O Si O Si O O Si Si O O O Si O Si O O Si O Si O O O O Hf Hf O Hf Hf O O O O O O O O Hf O O Hf Hf O Hf O Hf Hf O O O Hf O Hf Hf O Hf O Hf O O O O Hf O Hf Hf O Hf O Hf O Hf O O O O O O O O O O O O O O O Hf Hf Hf O O O O W W O Mg O Mg O O Mg Mg O O Mg O O O Mg O", "tags": "00010000110000011110000101110100111110010010011010111110110100111001111021121221221111122221212221111121122211212212122211121112221211222121211211111111111111111111", "positions_angstrom": [[8.595, 2.858, 5.343], [7.49, 2.323, 7.653], [4.572, 2.184, 7.937], [6.423, 7.639, 15.299], [8.938, 7.068, 8.594], [7.246, 3.088, 6.244], [4.482, 1.883, 6.348], [7.182, 4.684, 6.526], [8.762, 5.939, 15.518], [4.536, 9.232, 10.257], [0.291, 10.341, 8.007], [3.583, 8.041, 5.891], [9.866, 8.601, 6.301], [5.073, 6.066, 6.455], [10.054, 2.414, 5.945], [8.282, 3.44, 12.224], [3.812, 6.366, 14.353], [4.005, 2.572, 9.448], [5.185, 2.658, 10.565], [5.875, 2.416, 5.664], [7.478, 7.368, 6.493], [3.532, 6.531, 6.495], [8.811, 2.454, 8.575], [5.372, 8.307, 11.297], [6.568, 6.095, 7.03], [8.915, 3.673, 9.63], [0.951, 9.753, 12.766], [4.838, 2.839, 12.186], [2.935, 6.519, 8.016], [3.348, 4.14, 9.726], [10.207, 0.818, 5.607], [3.209, 9.513, 6.479], [4.633, 4.446, 12.562], [0.702, 9.004, 11.354], [3.91, 10.22, 14.762], [3.549, 2.003, 12.5], [8.965, 1.125, 9.45], [2.65, 5.409, 5.681], [6.499, 6.269, 8.651], [3.198, 1.09, 9.69], [4.184, 0.282, 6.103], [2.167, 3.931, 6.222], [1.281, 5.938, 9.892], [8.343, 9.506, 8.12], [10.048, 2.59, 7.555], [7.655, 6.776, 9.664], [8.448, 1.667, 14.295], [9.527, 10.202, 9.017], [8.098, 5.759, 10.819], [0.786, 3.398, 5.519], [3.878, 5.848, 12.792], [1.392, 2.496, 15.144], [1.968, 9.33, 10.407], [2.255, 5.788, 12.426], [0.96, 5.972, 11.475], [2.064, 4.099, 7.857], [3.229, 9.949, 9.584], [6.15, 2.24, 12.98], [1.741, 9.798, 5.883], [8.912, 4.372, 11.097], [8.673, 8.107, 7.325], [3.147, 9.31, 8.081], [10.359, 4.825, 11.701], [0.194, 7.537, 14.932], [7.751, 2.018, 12.853], [3.262, 2.797, 5.818], [2.335, 5.307, 8.927], [6.905, 8.0, 10.534], [4.567, 6.973, 11.775], [3.357, 0.382, 16.158], [8.19, 8.291, 17.511], [0.245, 10.005, 6.417], [3.941, 2.75, 23.59], [4.578, 2.732, 19.724], [10.333, 9.692, 20.024], [1.499, 2.749, 23.651], [8.529, 1.149, 19.611], [2.648, 4.498, 23.225], [9.149, 7.998, 21.636], [0.991, 9.919, 18.389], [0.06, 6.248, 22.126], [9.189, 9.753, 23.587], [5.031, 6.254, 20.034], [1.704, 6.111, 16.754], [2.045, 9.925, 16.549], [5.15, 9.772, 19.862], [4.998, 8.054, 17.64], [9.189, 2.753, 23.589], [6.747, 2.75, 23.644], [2.648, 0.998, 23.224], [6.428, 1.001, 21.826], [8.226, 3.074, 16.374], [7.894, 4.5, 23.218], [3.969, 4.661, 19.307], [1.499, 9.747, 23.65], [0.062, 2.75, 22.121], [9.151, 1.007, 21.633], [4.962, 6.516, 16.039], [3.871, 0.86, 19.391], [7.34, 0.942, 17.915], [1.0, 1.317, 14.091], [9.904, 0.903, 18.084], [2.648, 7.997, 23.227], [7.322, 5.132, 17.913], [0.686, 2.779, 18.249], [5.31, 6.251, 22.116], [6.424, 4.501, 21.827], [7.895, 7.999, 23.219], [2.008, 4.251, 18.788], [6.607, 9.531, 17.8], [3.901, 1.001, 21.639], [2.805, 1.897, 15.86], [6.748, 6.251, 23.642], [3.941, 9.753, 23.596], [8.971, 8.014, 19.483], [3.9, 8.004, 21.64], [4.095, 7.989, 19.478], [7.898, 1.001, 23.216], [1.176, 0.999, 21.835], [0.064, 9.748, 22.12], [10.391, 6.202, 20.014], [8.645, 4.663, 19.614], [1.996, 1.309, 18.746], [5.31, 2.75, 22.118], [9.798, 9.999, 15.609], [7.662, 2.925, 19.738], [10.194, 2.737, 19.969], [1.174, 4.501, 21.839], [1.501, 6.248, 23.657], [3.944, 6.251, 23.593], [7.732, 9.648, 19.618], [6.749, 9.751, 23.644], [6.093, 4.882, 15.414], [2.652, 9.458, 19.369], [9.146, 4.506, 21.634], [3.897, 4.504, 21.637], [9.189, 6.25, 23.598], [8.588, 8.903, 13.533], [1.176, 7.995, 21.838], [8.605, 1.029, 16.256], [5.31, 9.751, 22.121], [8.742, 8.131, 15.313], [0.329, 7.868, 18.176], [6.426, 8.001, 21.828], [2.563, 6.575, 19.316], [5.887, 9.198, 12.515], [7.664, 4.735, 16.246], [1.042, 6.077, 18.379], [7.102, 10.119, 15.85], [2.618, 0.614, 13.249], [4.436, 5.253, 17.52], [5.83, 9.415, 14.462], [4.414, 0.407, 17.428], [9.856, 9.44, 10.445], [7.802, 9.403, 11.884], [1.018, 9.258, 14.993], [10.138, 4.717, 18.041], [0.384, 7.455, 11.687], [9.751, 0.274, 13.526], [0.256, 2.388, 16.33], [1.529, 3.994, 14.676], [7.867, 6.451, 19.898], [1.256, 5.862, 14.849], [8.304, 0.755, 12.03]]}, "structure_after_r2SCAN": {"cell_angstrom": [10.5, 10.5, 29.0], "elements": "O O O O O Si Si O O O O O O O Si O O Si O O O Si Si Si Si O O Si O O O Si O Si O O O O O O O Si O O O Si O Si O O Si Si O O Si O Si O O Si Si O O O Si O Si O O Si O Si O O O O Hf Hf O Hf Hf O O O O O O O O Hf O O Hf Hf O Hf O Hf Hf O O O Hf O Hf Hf O Hf O Hf O O O O Hf O Hf Hf O Hf O Hf O Hf O O O O O O O O O O O O O O O Hf Hf Hf O O O O W W O Mg O Mg O O Mg Mg O O Mg O O O Mg O", "tags": "00010000110000011110000101110100111110010010011010111110110100111001111021121221221111122221212221111121122211212212122211121112221211222121211211111111111111111111", "positions_angstrom": [[8.595, 2.858, 5.343], [7.49, 2.323, 7.653], [4.572, 2.184, 7.937], [6.38, 7.764, 15.109], [8.938, 7.068, 8.594], [7.246, 3.088, 6.244], [4.482, 1.883, 6.348], [7.182, 4.684, 6.526], [8.674, 5.936, 15.113], [4.558, 9.356, 10.169], [0.291, 10.341, 8.007], [3.583, 8.041, 5.891], [9.866, 8.601, 6.301], [5.073, 6.066, 6.455], [10.054, 2.414, 5.945], [8.145, 3.597, 12.189], [3.866, 6.612, 14.105], [3.987, 2.595, 9.433], [5.188, 2.684, 10.52], [5.875, 2.416, 5.664], [7.478, 7.368, 6.493], [3.532, 6.531, 6.495], [8.811, 2.454, 8.575], [5.369, 8.389, 11.177], [6.568, 6.095, 7.03], [8.886, 3.692, 9.62], [0.903, 9.814, 12.758], [4.776, 2.961, 12.114], [2.935, 6.519, 8.016], [3.351, 4.167, 9.716], [10.207, 0.818, 5.607], [3.209, 9.513, 6.479], [4.694, 4.566, 12.459], [0.7, 9.032, 11.356], [3.781, 10.422, 14.539], [3.439, 2.197, 12.373], [8.982, 1.127, 9.439], [2.65, 5.409, 5.681], [6.499, 6.269, 8.651], [3.132, 1.142, 9.654], [4.184, 0.282, 6.103], [2.167, 3.931, 6.222], [1.184, 5.918, 9.792], [8.343, 9.506, 8.12], [10.048, 2.59, 7.555], [7.644, 6.828, 9.642], [8.342, 1.838, 14.182], [9.527, 10.202, 9.017], [8.088, 5.842, 10.808], [0.786, 3.398, 5.519], [3.899, 5.957, 12.617], [1.132, 2.706, 14.853], [1.969, 9.381, 10.42], [2.345, 5.76, 12.154], [0.962, 5.978, 11.395], [2.064, 4.099, 7.857], [3.203, 10.005, 9.556], [6.028, 2.328, 12.964], [1.741, 9.798, 5.883], [8.877, 4.444, 11.063], [8.673, 8.107, 7.325], [3.147, 9.31, 8.081], [10.327, 4.87, 11.676], [-0.148, 7.719, 14.852], [7.619, 2.163, 12.761], [3.262, 2.797, 5.818], [2.335, 5.307, 8.927], [6.909, 8.1, 10.436], [4.579, 7.034, 11.545], [3.174, 0.612, 15.893], [7.957, 8.539, 17.344], [0.245, 10.005, 6.417], [3.695, 3.042, 23.322], [4.317, 3.001, 19.475], [10.149, 9.926, 19.748], [1.253, 3.042, 23.383], [8.222, 1.494, 19.388], [2.403, 4.791, 22.957], [8.903, 8.291, 21.368], [0.725, 10.23, 18.077], [-0.186, 6.54, 21.858], [8.944, 10.046, 23.319], [4.775, 6.54, 19.768], [1.44, 6.324, 16.477], [1.892, 10.134, 16.288], [4.916, 10.052, 19.576], [4.786, 8.305, 17.378], [8.943, 3.045, 23.321], [6.502, 3.043, 23.376], [2.402, 1.291, 22.956], [6.183, 1.293, 21.558], [8.021, 3.248, 16.322], [7.649, 4.792, 22.95], [3.724, 4.923, 19.061], [1.253, 10.039, 23.381], [-0.184, 3.043, 21.852], [8.905, 1.299, 21.365], [4.857, 6.69, 15.833], [3.599, 1.135, 19.118], [7.064, 1.192, 17.701], [0.747, 1.616, 13.721], [9.632, 1.213, 17.918], [2.402, 8.29, 22.958], [7.185, 5.566, 17.55], [0.418, 3.072, 17.995], [5.064, 6.543, 21.848], [6.178, 4.793, 21.559], [7.649, 8.292, 22.95], [1.764, 4.51, 18.545], [6.37, 9.788, 17.666], [3.655, 1.293, 21.371], [2.582, 2.084, 15.471], [6.502, 6.544, 23.374], [3.696, 10.045, 23.328], [8.758, 8.292, 19.252], [3.654, 8.297, 21.371], [3.842, 8.272, 19.207], [7.652, 1.293, 22.948], [0.931, 1.292, 21.567], [-0.182, 10.04, 21.852], [10.141, 6.464, 19.734], [8.396, 4.983, 19.346], [1.744, 1.601, 18.444], [5.065, 3.043, 21.849], [9.686, 10.181, 15.605], [7.364, 3.273, 19.472], [9.911, 3.051, 19.705], [0.929, 4.794, 21.571], [1.255, 6.54, 23.389], [3.698, 6.543, 23.325], [7.511, 9.932, 19.43], [6.503, 10.044, 23.376], [5.919, 5.003, 15.158], [2.41, 9.752, 19.056], [8.9, 4.799, 21.366], [3.651, 4.797, 21.368], [8.944, 6.542, 23.33], [8.533, 9.201, 13.418], [0.931, 8.287, 21.57], [8.42, 1.201, 16.098], [5.064, 10.044, 21.853], [8.48, 8.383, 15.185], [0.12, 8.123, 17.904], [6.18, 8.294, 21.559], [2.341, 6.848, 19.036], [5.845, 9.274, 12.41], [7.496, 4.887, 15.967], [0.821, 6.36, 18.115], [6.94, 10.269, 15.665], [2.446, 0.835, 13.113], [4.246, 5.442, 17.274], [5.637, 9.598, 14.311], [4.195, 0.714, 17.176], [9.849, 9.461, 10.451], [7.716, 9.578, 11.77], [0.843, 9.305, 14.841], [9.913, 5.004, 17.727], [0.437, 7.475, 11.674], [9.643, 0.468, 13.356], [0.063, 2.51, 16.091], [1.154, 4.239, 14.483], [7.617, 6.735, 19.684], [0.296, 5.86, 14.906], [8.167, 0.939, 11.891]]}, "run_times": ["melt and quench of 2 cells with the learned potential PET-MAD, 64 runs (164 atoms): 1,999 to 5,488 s each on 4 vCPUs (AMD EPYC, Intel Xeon).", "r²SCAN relaxation, 128 runs (164 atoms): 104 to 896 s each on 16 vCPUs (AMD EPYC, Intel Xeon).", "HSE06 single point, 4 runs (164 atoms): 408 to 715 s each on 16 vCPUs (AMD EPYC, Intel Xeon)."]}